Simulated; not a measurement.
{"formula": "LaInWO6", "space_group": "P-31c", "property": "electronic permittivity and Born charges", "method": {"name": "HSE06 perturbation theory, with the ions held, on the structure from r²SCAN", "program": "dft", "known_error": "In our tests of HSE06 on 19 crystals without moments, the electronic permittivity was typically 2% from the measured one, and at worst 35% too low."}, "notes": ["The indices and the reflectance, at normal incidence, hold well below the gap and above the vibrations, and the polarisability is by Clausius and Mossotti's relation. A single permittivity is a mean over directions, and the single index and the reflectance follow from the mean electronic permittivity. The principal indices are listed lowest first, and the birefringence is their spread.", "Tensors have x along a and y in the plane of a and b, and a Born tensor is that of the atom at its site's listed position, with a row for each direction of the field.", "The structure's stability wasn't tested in HSE06.", "The values leave out spin–orbit coupling.", "The remaining notes are on the crystal's structure and ground state.", "In a wide-gap oxide of Ti, V, Nb, Ta, Mo or W, the gap in r²SCAN is typically 0 to 15% below the measured edge of absorption, by our tests."], "structure": {"cell": {"a": 5.408, "c": 10.158}, "sites": [["La", "2b", 0, 0, 0], ["In", "2c", "1/3", "2/3", 0.25], ["W", "2d", "2/3", "1/3", 0.25], ["O", "12i", 0.0318, 0.3835, 0.6419]], "relaxed_in": "r²SCAN", "starting_structure": "a calculated one from the Alexandria database"}, "values": {"electronic_permittivity": 4.17, "refractive_index": 2.04, "principal_refractive_indices": [1.937, 2.093, 2.093], "birefringence": 0.156, "reflectance_below_the_gap": 0.117, "electronic_polarisability_Å3_per_formula_unit": 15.8, "electronic_permittivity_tensor": [[4.38, 0, 0], [0, 4.38, 0], [0, 0, 3.75]], "born_charges_e": [{"site": "La", "mean": 4.69, "tensor": [[4.41, -0.56, 0], [0.56, 4.41, 0], [0, 0, 5.26]]}, {"site": "In", "mean": 3.32, "tensor": [[4.02, 0, 0], [0, 4.02, 0], [0, 0, 1.9]]}, {"site": "W", "mean": 7.67, "tensor": [[8.3, 0, 0], [0, 8.3, 0], [0, 0, 6.42]]}, {"site": "O", "mean": -2.61, "tensor": [[-2.4, -0.76, -0.27], [-0.78, -3.17, -1.34], [-0.11, -1.35, -2.26]]}]}, "ground_state": {"method": "r²SCAN", "program": "dft", "energy_above_hull_meV_per_atom": 97, "magnetic_order": "none"}, "run_times": {"this_property": ["HSE06 single point (18 atoms, 12 k-points): 7 s on 16 vCPUs (AMD EPYC).", "HSE06 DFPT permittivity and Born charges with their ground state (18 atoms, 12 k-points, further k-points of its own for the field's response): 33 s on 16 vCPUs (AMD EPYC).", "Together these used 11 vCPU-minutes."]}}